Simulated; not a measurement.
{"formula": "Ba5Nb2O10", "space_group": "Cmc2_1", "property": "phonon spectrum", "method": {"name": "harmonic phonons by finite displacements in r²SCAN", "program": "Our DFT code for the forces and phonopy 4.13 for the interpolation, with our own scripts for the force constants and sums", "known_error": "In our tests of r²SCAN, 11 of 136 crystals with a measured structure had an imaginary mode, and in 7 crystals whose lowest mode was at 20i to 73i cm⁻¹, VASP's lay within 9 cm⁻¹ of it."}, "notes": ["The force constants are from frozen waves at 6 distinct wavevectors, on a superlattice that is at least 12 Å across.", "The LO–TO splitting is from Born charges and ε∞ found by perturbation theory in our DFT code with r²SCAN.", "The zone's boundary is listed only where a wave doubles the cell.", "The dispersion's lines are in the reciprocal axes of the conventional cell, and run from Γ up to the wave that doubles the primitive cell. A point with * is interpolated, which is least sure for the lowest branches, and can make a real mode imaginary. At ζ = 0 the longitudinal modes have their shift for that direction. Only the lowest and the highest modes are listed, and … stands for the rest.", "A negative frequency is an imaginary one.", "Wavevectors q are in the reciprocal axes of the conventional cell. After ≡ comes the shortest equivalent one.", "The remaining notes are on the crystal's structure and ground state.", "In a wide-gap oxide of Ti, V, Nb, Ta, Mo or W, the gap in r²SCAN is typically 0 to 15% below the measured edge of absorption, by our tests."], "caution": "Some of these results are doubtful; see the notes after them.", "values": {"has_imaginary_modes": true, "most_imaginary_frequency_cm-1": -77, "most_imaginary_at": "q = (1, 0, 0) ≡ (0, 1, 0)", "highest_frequency_cm-1": 790, "optical_frequencies_at_gamma_cm-1": [-77, -72, -16, -10, 39, 39, 45, 52, 53, 65, 66, 70, 74, 75, 79, 80, 85, 88, 89, 90, 92, 94, 99, 105, 107, 108, 112, 113, 113, 115, 115, 119, 120, 123, 125, 125, 127, 127, 130, 136, 139, 147, 164, 165, 167, 173, 178, 185, 189, 192, 193, 198, 201, 239, 240, 282, 284, 289, 293, 295, 295, 298, 312, 318, 322, 326, 339, 342, 342, 346, 354, 362, 379, 387, 410, 410, 413, 419, 420, 449, 450, 451, 451, 531, 561, 564, 579, 581, 582, 588, 614, 615, 619, 633, 639, 745, 774, 788, 790], "frequencies_at_zone_boundary_cm-1": {"q = (1, 0, 0) ≡ (0, 1, 0)": [-77, -74, 52, 52, 53, 54, 55, 55, 58, 61, 61, 63, 66, 72, 73, 76, 77, 78, 81, 82, 86, 90, 92, 93, 96, 98, 100, 107, 107, 109, 116, 116, 117, 120, 125, 129, 132, 136, 140, 149, 150, 152, 156, 156, 162, 163, 182, 184, 190, 199, 201, 204, 210, 210, 219, 222, 252, 259, 271, 272, 274, 282, 282, 285, 292, 294, 307, 315, 332, 336, 342, 350, 351, 356, 368, 371, 394, 403, 406, 406, 435, 435, 446, 447, 462, 468, 531, 534, 540, 540, 583, 584, 615, 615, 654, 656, 708, 709, 736, 739, 770, 770], "q = (1, 0, 1/2) ≡ (0, 1, 1/2)": [-76, -76, 51, 51, 53, 53, 56, 56, 61, 61, 61, 61, 71, 71, 76, 76, 76, 76, 82, 82, 85, 85, 91, 91, 97, 97, 103, 103, 108, 108, 114, 114, 119, 119, 125, 125, 140, 140, 141, 141, 150, 150, 156, 156, 162, 162, 183, 183, 195, 195, 204, 204, 210, 210, 220, 220, 255, 255, 272, 272, 273, 273, 284, 284, 296, 296, 313, 313, 336, 336, 346, 346, 350, 350, 371, 371, 399, 399, 406, 406, 435, 435, 446, 446, 465, 465, 532, 532, 540, 540, 583, 583, 615, 615, 655, 655, 709, 709, 738, 738, 770, 770], "q = (0, 0, 1/2)": [-75, -75, -16, -16, 21, 21, 26, 26, 45, 45, 58, 58, 62, 62, 73, 73, 76, 76, 79, 79, 88, 88, 96, 96, 98, 98, 103, 103, 106, 106, 112, 112, 115, 115, 119, 119, 123, 123, 126, 126, 127, 127, 137, 137, 166, 166, 175, 175, 177, 177, 188, 188, 192, 192, 200, 200, 239, 239, 286, 286, 293, 293, 296, 296, 313, 313, 324, 324, 342, 342, 344, 344, 354, 354, 384, 384, 410, 410, 416, 416, 420, 420, 450, 450, 451, 451, 561, 561, 579, 579, 581, 581, 614, 614, 619, 619, 639, 639, 775, 775, 789, 789], "q = (1/2, 1/2, 0)": [-37, -7, 42, 46, 52, 52, 62, 63, 64, 67, 67, 69, 72, 72, 75, 76, 77, 79, 80, 81, 85, 87, 92, 93, 98, 100, 107, 107, 110, 115, 116, 118, 123, 125, 127, 129, 137, 140, 142, 147, 148, 149, 158, 163, 171, 171, 180, 183, 191, 195, 201, 206, 211, 213, 227, 230, 241, 253, 268, 275, 276, 281, 290, 294, 299, 304, 310, 317, 318, 331, 339, 347, 358, 358, 365, 366, 400, 406, 419, 420, 425, 427, 435, 435, 480, 485, 506, 510, 538, 540, 585, 586, 614, 615, 670, 679, 694, 701, 735, 736, 768, 769], "q = (1/2, 1/2, 1/2)": [-26, -26, 44, 44, 52, 52, 63, 63, 65, 65, 69, 69, 73, 73, 76, 76, 77, 77, 79, 79, 86, 86, 92, 92, 101, 101, 108, 108, 110, 110, 116, 116, 125, 125, 127, 127, 139, 139, 142, 142, 152, 152, 158, 158, 172, 172, 182, 182, 193, 193, 203, 203, 212, 212, 229, 229, 246, 246, 270, 270, 277, 277, 295, 295, 303, 303, 311, 311, 328, 328, 339, 339, 360, 360, 365, 365, 403, 403, 420, 420, 426, 426, 435, 435, 482, 482, 508, 508, 539, 539, 586, 586, 615, 615, 674, 674, 698, 698, 736, 736, 769, 769]}, "dispersion_cm-1": {"(ζ, 0, 0)": {"ζ = 0": [-77, -53, -16, 0, 0, 0, 36, 39, 39, 45, 52, 53, 66, 66, 70, 75, 75, "…", 711, 745, 774, 788, 790], "ζ = 1/2*": [-36, -11, 38, 43, 52, 53, 58, 60, 66, 66, 69, 70, 72, 74, 78, "…", 706, 735, 736, 768, 769], "ζ = 1": [-77, -74, 51, 52, 53, 54, 55, 55, 58, 61, 61, 63, 66, 72, 73, "…", 709, 736, 739, 770, 770]}, "(0, ζ, 0)": {"ζ = 0": [-77, -72, -16, -10, 0, 0, 0, 39, 39, 45, 52, 56, 65, 67, 70, 74, 75, "…", 711, 745, 775, 788, 790], "ζ = 1/2*": [-75, -73, 32, 35, 38, 45, 46, 48, 49, 58, 61, 65, 68, 70, 71, "…", 711, 741, 757, 778, 779], "ζ = 1": [-77, -74, 51, 52, 53, 54, 55, 55, 59, 61, 61, 63, 66, 72, 73, "…", 709, 736, 739, 770, 770]}, "(0, 0, ζ)": {"ζ = 0": [-77, -72, -16, -10, 0, 0, 0, 39, 39, 45, 52, 53, 65, 66, 71, 74, 75, "…", 639, 774, 777, 788, 790], "ζ = 1/4*": [-77, -73, -16, -14, 11, 15, 26, 32, 34, 51, 52, 56, 63, 65, 71, "…", 639, 775, 776, 789, 790], "ζ = 1/2": [-75, -75, -16, -16, 21, 21, 26, 26, 45, 45, 58, 58, 62, 62, 73, 73, 76, 76, 79, 79, 88, 88, 96, 96, 98, 98, 103, 103, 106, 106, "…", 614, 614, 619, 619, 639, 639, 775, 775, 789, 789]}}, "density_of_states": {"bin_width_cm-1": 40, "percent_of_modes": [2, 13, 16, 11, 7, 5, 4, 7, 5, 4, 5, 3, 2, 2, 2, 2, 2, 2, 2, 2], "percent_imaginary": 2.0}, "mean_frequency_cm-1": null, "zero_point_energy_meV_per_atom": null, "vibrational_entropy_J_per_K_mol_atoms": null, "isochoric_heat_capacity_J_per_K_mol_atoms": null}, "structure": {"cell": {"a": 6.045, "b": 10.602, "c": 18.196}, "sites": [["Ba", "4a", 0, -0.0048, 0], ["Ba", "4a", 0, 0.0039, 0.2698], ["Ba", "4a", 0, 0.3111, 0.6572], ["Ba", "4a", 0, 0.3244, 0.8837], ["Ba", "4a", 0, 0.3476, 0.1123], ["Nb", "4a", 0, 0.3408, 0.4664], ["Nb", "4a", 0, 0.3357, 0.3053], ["O", "4a", 0, 0.071, 0.6358], ["O", "4a", 0, 0.1931, 0.397], ["O", "4a", 0, 0.477, 0.2432], ["O", "4a", 0, 0.5127, 0.503], ["O", "8b", 0.2218, 0.4071, 0.3807], ["O", "8b", 0.2289, 0.2373, 0.2602], ["O", "8b", 0.2398, 0.2848, 0.5247]], "relaxed_in": "r²SCAN", "starting_structure": "a calculated one from the Materials Project"}, "ground_state": {"method": "r²SCAN", "program": "our DFT code", "energy_above_hull_meV_per_atom": 17, "magnetic_order": "none"}, "notes_on_the_results": {"notes": ["There are imaginary modes at 6 of the 6 wavevectors that were calculated. The lowest calculated mode is 77i cm⁻¹ at the zone-boundary point q = (1, 0, 0) ≡ (0, 1, 0). It has 65% of its kinetic energy on O and 33% on Ba, and moves the atoms mostly along a. O moves furthest. So the crystal would distort at 0 K, unless zero-point motion prevents it. Heat can make such a structure stable, which harmonic phonons can't show.", "The optical frequencies at Γ are without the shift of the longitudinal modes, which takes none above the highest.", "The sums over the modes don't count as values, since they need every mode to be real. With every imaginary mode, which is 2.0% of all, taken as a real one of the same size, the sums over the zone give a mean frequency of 267 cm⁻¹, a zero-point energy of 49.6 meV per atom, and at 298 K an entropy of 28.8 and a heat capacity of 20.9 J/(K·mol of atoms). The lowest gap in the spectrum runs from 232 to 239 cm⁻¹."]}, "run_times": {"this_property": ["Our DFT code, r²SCAN single point, 259 runs: from 22 s (34 atoms, 64 k-points) to 3.3 min (68 atoms, 32 k-points) on 16 vCPUs, summing to 5.3 h.", "Our DFT code, r²SCAN DFPT permittivity and Born charges with their ground state (34 atoms, 24 k-points, further k-points of its own for the field's response): 39 s on 16 vCPUs (AMD EPYC).", "phonopy, phonon spectrum and thermal properties from given force constants (34 atoms): 18 s on 4 vCPUs (Intel Xeon).", "phonopy, phonon density of states from given force constants (34 atoms): 3 s on 4 vCPUs (Intel Xeon).", "phonopy, phonon dispersion from given force constants (34 atoms): 2 s on 4 vCPUs (Intel Xeon).", "Together these used 85 vCPU-hours."]}}